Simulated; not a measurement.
{"material": "amorphous SiO₂/largely crystalline HfO₂ with an oxide layer of 75% Nb and 25% Ba", "family": "dipole layers between amorphous silica and largely crystalline hafnia", "design": {"dopant": "Nb", "codopant": "Ba", "share": 25}, "added_cations_1e14_per_cm2": {"Ba": 1.81, "Nb": 5.44}, "method": "Learned potentials made this structure. NEP89 quenched the two films, and PET-MAD relaxed them, and then, with every mass set to 25 u, melted the middle of the stack at 5000 K, held it at 3200 K for 4.5 ps, cooled it to 1400 K in 9 ps and then to 100 K, and relaxed it. r²SCAN at 500 eV (PAW, Γ point, dipole correction) then relaxed it for up to 12 steps, towards 0.12 eV/Å. Atoms tagged 0 stayed where the potentials put them, and those tagged 2 moved as one body. The undoped stacks' and crystalline oxides' values were calculated beforehand in the DFT code, with the same PAW files. A threshold shift is the vacuum step of a blank, which is the same stack with a layer of HfO₂, less this stack's.", "check_against_measurements": "This method missed its check: for six elements, differences between mean shifts were 0.32 V off, where 0.25 was allowed and predicting no change gives 0.44. That supports a large change's direction, and not its size. The other quantities are unchecked. No measured shift was compared for Ba. No measured shift was compared for Nb.", "limits": "There is no silicon channel, gate metal or fixed charge, and the layer was put at the interface by hand. The potentials have no explicit long-range electrostatics. PET-MAD's energies favour large dipoles more than r²SCAN's do, so it probably exaggerates differences between layers. The slab's free faces can set its gap. The melt's height is fixed by an assumed volume for each oxide, which the added thickness mostly repeats.", "note": "This is one small glass. Its step scatters from glass to glass by 0.6 to 1.2 V, depending on the layer, so only the mean of many is a prediction. A state's shares are as the DFT code divides it among the atoms, and another division would give other shares.", "zero_of_the_shifts": "The blank only adds HfO₂ to HfO₂, which should shift nothing, yet its vacuum step lies 0.26 ± 0.05 V from that of the stack with no layer, for an unknown cause. So the zero of these shifts is unsure by about that much, and those from the blank were mostly more negative than the measured ones.", "threshold_shift_of_all_cells_V": {"mean": -0.672, "standard_error": 0.066, "cells": 127, "mean_from_the_stack_with_no_layer": -0.406}, "r2SCAN": {"vacuum_step_hafnia_less_silica_eV": -0.887, "slab_gap_eV": 3.511, "highest_filled_state_shares": {"O": 0.96, "Si": 0.01, "Hf": 0.03, "Nb": 0.01, "Ba": 0.0}, "lowest_empty_state_shares": {"O": 0.32, "Si": 0.0, "Hf": 0.05, "Nb": 0.62, "Ba": 0.0}, "threshold_shift_V": -1.037, "largest_force_left_eV_per_angstrom": 0.065, "dopants": {"Ba": {"effective_coordination_number": 5.31, "oxygen_bond_angstrom": 2.696, "share_of_its_oxygens_on_Si": 0.18, "share_of_its_oxygens_on_Hf": 0.64}, "Nb": {"effective_coordination_number": 4.6, "oxygen_bond_angstrom": 1.915, "share_of_its_oxygens_on_Si": 0.22, "share_of_its_oxygens_on_Hf": 0.52}}, "Si_O_Si_bridges": 45, "oxygens_on_one_Si": 6, "O_O_bonds": 0}, "structure_from_the_learned_potentials": {"cell_angstrom": [10.5, 10.5, 30.0], "elements": "O O O O O Si O Si O O O O Si O Si O Si O Si O O O O Si O Si Si Si O Si O O O Si O Si Si O Si Si O O Si O O Si O Si O O O O O O O Si Si O O O O Si O O O O O O Si O O Si O O O O Hf O Hf Hf Hf Hf O O O O O O O Hf O O O O O O Hf O Hf Hf O O O O O O Hf O O O O Hf O Hf O O O Hf O Hf O O O O Hf O O O O O Hf Hf Hf O O Hf Hf O O Hf O Hf Hf Hf Nb O O Nb O Nb O O O O O Nb O O Ba O Nb Nb O Ba O O O O O", "tags": "1110100010101001100111111110100100011111110100100011001110100000010000101121112222212122212111212212111121221121212122222211221222121111121121121111111111111111111111111", "positions_angstrom": [[3.41, 2.16, 9.867], [2.474, 7.828, 10.094], [4.826, 4.05, 12.287], [7.817, 4.798, 8.103], [9.761, 5.728, 10.226], [1.522, 1.25, 6.352], [5.402, 3.393, 7.846], [4.64, 0.647, 6.483], [6.071, 9.75, 12.85], [2.52, 8.545, 5.532], [4.201, 4.824, 9.861], [1.077, 5.396, 6.833], [4.184, 0.763, 9.478], [9.558, 6.74, 8.064], [8.636, 4.002, 6.947], [9.538, 0.816, 9.297], [2.292, 7.484, 11.667], [3.071, 0.876, 6.238], [10.462, 2.067, 8.706], [2.435, 8.658, 12.756], [0.741, 7.004, 11.862], [7.343, 4.571, 11.958], [1.846, 1.453, 11.876], [7.313, 6.171, 11.564], [10.021, 2.276, 13.039], [9.848, 7.171, 11.066], [2.084, 9.52, 14.097], [1.106, 8.886, 6.249], [6.536, 3.563, 14.252], [4.436, 5.568, 5.851], [0.708, 10.421, 5.789], [0.701, 2.827, 9.914], [4.964, 9.688, 5.85], [10.241, 6.297, 6.645], [1.336, 2.779, 5.746], [6.399, 0.369, 11.716], [3.715, 4.811, 11.409], [9.576, 8.563, 10.253], [2.076, 2.554, 10.748], [0.452, 1.071, 12.675], [3.323, 6.275, 11.988], [7.376, 6.407, 9.948], [2.011, 4.146, 6.379], [10.258, 10.467, 11.708], [1.316, 8.785, 7.876], [4.153, 4.334, 8.331], [2.325, 3.986, 11.471], [5.995, 3.208, 6.322], [0.04, 7.7, 5.867], [4.352, 5.691, 7.472], [6.118, 6.982, 12.24], [8.681, 6.878, 12.193], [7.597, 3.036, 6.216], [9.241, 5.176, 5.977], [2.966, 10.217, 9.402], [9.27, 10.204, 10.493], [6.295, 3.478, 12.666], [9.753, 3.099, 7.688], [7.397, 8.789, 14.981], [5.626, 4.54, 5.457], [3.855, 8.33, 7.771], [4.02, 8.399, 6.141], [4.667, 7.1, 5.405], [5.421, 1.825, 5.718], [1.115, 1.322, 7.897], [5.187, 0.372, 10.65], [2.792, 3.655, 7.732], [5.012, 0.698, 8.068], [2.661, 8.774, 8.793], [3.067, 4.83, 5.337], [6.537, 1.937, 12.208], [8.626, 5.834, 9.033], [7.206, 7.885, 19.88], [4.457, 2.604, 19.776], [2.319, 2.085, 24.662], [7.033, 2.588, 19.712], [4.003, 9.672, 20.539], [3.996, 2.306, 17.369], [7.568, 8.482, 24.235], [2.317, 5.896, 23.139], [0.568, 8.484, 24.237], [0.568, 3.232, 24.237], [7.568, 7.009, 22.847], [9.32, 0.449, 21.024], [0.567, 9.734, 22.652], [1.71, 3.249, 17.805], [0.569, 1.761, 22.847], [5.819, 7.337, 24.661], [0.569, 4.484, 22.654], [5.854, 6.565, 19.077], [9.316, 9.776, 24.608], [5.849, 0.051, 21.001], [2.332, 5.756, 21.032], [6.744, 2.921, 17.036], [9.317, 2.085, 24.661], [7.728, 5.483, 18.963], [4.069, 8.482, 24.238], [7.567, 1.76, 22.847], [5.804, 1.644, 18.466], [5.817, 5.896, 23.139], [5.825, 5.314, 20.856], [5.683, 5.449, 17.232], [3.875, 5.522, 19.013], [5.715, 0.368, 16.477], [2.318, 7.336, 24.663], [4.465, 8.018, 14.742], [5.817, 0.647, 23.136], [9.318, 7.335, 24.662], [2.298, 0.494, 16.741], [4.44, 7.86, 19.836], [4.066, 4.482, 22.656], [0.579, 9.897, 20.43], [7.567, 9.733, 22.651], [2.439, 7.06, 19.247], [4.066, 9.732, 22.654], [0.899, 8.492, 18.353], [2.315, 9.777, 24.611], [2.317, 0.647, 23.137], [0.568, 7.01, 22.848], [9.318, 0.648, 23.136], [5.818, 2.086, 24.662], [5.817, 4.528, 24.613], [2.095, 3.222, 20.41], [9.313, 5.712, 21.06], [7.568, 3.232, 24.237], [4.068, 1.76, 22.848], [1.15, 3.573, 15.242], [4.068, 7.009, 22.851], [7.566, 4.483, 22.654], [2.315, 4.527, 24.614], [9.189, 6.973, 19.212], [9.318, 5.896, 23.138], [7.705, 9.766, 20.493], [6.257, 6.278, 14.921], [7.294, 0.022, 18.597], [2.608, 1.762, 18.989], [3.9, 4.315, 20.567], [9.317, 4.526, 24.61], [2.377, 0.545, 20.95], [7.785, 4.183, 20.499], [5.818, 9.778, 24.61], [0.562, 4.54, 20.531], [7.449, 9.199, 16.968], [4.068, 3.232, 24.238], [0.81, 9.727, 16.985], [8.627, 4.632, 15.915], [1.476, 8.756, 15.42], [6.126, 8.051, 13.874], [9.596, 3.385, 19.928], [4.026, 0.877, 15.872], [9.59, 10.296, 16.684], [4.103, 0.242, 18.87], [0.82, 0.594, 18.789], [0.572, 5.991, 19.079], [0.969, 0.169, 13.918], [2.658, 3.597, 16.17], [9.548, 8.565, 20.351], [5.894, 7.941, 17.345], [9.516, 2.486, 17.48], [7.728, 10.382, 10.923], [4.543, 6.801, 16.248], [6.851, 4.459, 15.926], [2.15, 8.552, 20.57], [10.096, 4.582, 13.508], [8.72, 7.837, 17.514], [3.406, 5.289, 15.772], [3.484, 10.262, 14.458], [3.734, 2.468, 14.926], [3.241, 7.469, 17.363]]}, "structure_after_r2SCAN": {"cell_angstrom": [10.5, 10.5, 30.0], "elements": "O O O O O Si O Si O O O O Si O Si O Si O Si O O O O Si O Si Si Si O Si O O O Si O Si Si O Si Si O O Si O O Si O Si O O O O O O O Si Si O O O O Si O O O O O O Si O O Si O O O O Hf O Hf Hf Hf Hf O O O O O O O Hf O O O O O O Hf O Hf Hf O O O O O O Hf O O O O Hf O Hf O O O Hf O Hf O O O O Hf O O O O O Hf Hf Hf O O Hf Hf O O Hf O Hf Hf Hf Nb O O Nb O Nb O O O O O Nb O O Ba O Nb Nb O Ba O O O O O", "tags": "1110100010101001100111111110100100011111110100100011001110100000010000101121112222212122212111212212111121221121212122222211221222121111121121121111111111111111111111111", "positions_angstrom": [[3.411, 2.167, 9.809], [2.51, 7.806, 10.075], [4.89, 4.096, 12.295], [7.817, 4.798, 8.103], [9.758, 5.783, 10.247], [1.522, 1.25, 6.352], [5.402, 3.393, 7.846], [4.64, 0.647, 6.483], [6.345, 9.904, 12.855], [2.52, 8.545, 5.532], [4.168, 4.803, 9.866], [1.077, 5.396, 6.833], [4.183, 0.76, 9.479], [9.558, 6.74, 8.064], [8.636, 4.002, 6.947], [9.603, 0.841, 9.35], [2.341, 7.496, 11.653], [3.071, 0.876, 6.238], [10.462, 2.067, 8.706], [2.635, 8.652, 12.719], [0.752, 7.13, 11.854], [7.346, 4.676, 11.761], [1.751, 1.282, 11.642], [7.292, 6.288, 11.484], [10.255, 2.331, 13.156], [9.855, 7.252, 11.053], [2.399, 9.604, 14.024], [1.106, 8.886, 6.249], [6.812, 3.695, 14.112], [4.436, 5.568, 5.851], [0.708, 10.421, 5.789], [0.723, 2.912, 9.851], [4.964, 9.688, 5.85], [10.241, 6.297, 6.645], [1.336, 2.779, 5.746], [6.45, 0.462, 11.642], [3.719, 4.758, 11.427], [9.616, 8.638, 10.234], [2.066, 2.509, 10.685], [0.492, 1.036, 12.682], [3.255, 6.205, 11.983], [7.399, 6.526, 9.87], [2.011, 4.146, 6.379], [10.012, 10.511, 11.881], [1.316, 8.785, 7.876], [4.153, 4.334, 8.331], [2.375, 3.856, 11.539], [5.995, 3.208, 6.322], [0.04, 7.7, 5.867], [4.352, 5.691, 7.472], [6.134, 7.136, 12.165], [8.659, 6.996, 12.158], [7.597, 3.036, 6.216], [9.241, 5.176, 5.977], [2.966, 10.216, 9.39], [9.238, 10.243, 10.515], [6.404, 3.574, 12.568], [9.753, 3.099, 7.688], [7.964, 8.908, 14.818], [5.626, 4.54, 5.457], [3.855, 8.33, 7.771], [4.02, 8.399, 6.141], [4.667, 7.1, 5.405], [5.421, 1.825, 5.718], [1.115, 1.322, 7.897], [5.135, 0.404, 10.704], [2.792, 3.655, 7.732], [5.012, 0.698, 8.068], [2.661, 8.774, 8.793], [3.067, 4.83, 5.337], [6.632, 2.046, 12.06], [8.626, 5.834, 9.033], [7.927, 8.105, 19.752], [5.137, 2.772, 19.556], [3.067, 2.26, 24.515], [7.733, 2.83, 19.454], [4.729, 9.846, 20.403], [4.629, 2.363, 17.137], [8.316, 8.658, 24.088], [3.065, 6.072, 22.992], [1.316, 8.659, 24.09], [1.317, 3.407, 24.09], [8.317, 7.185, 22.7], [10.046, 0.652, 20.866], [1.316, 9.909, 22.506], [2.286, 3.239, 17.492], [1.317, 1.936, 22.7], [6.567, 7.513, 24.514], [1.317, 4.659, 22.507], [6.629, 6.753, 18.986], [10.064, 9.952, 24.461], [6.575, 0.266, 20.854], [3.078, 5.905, 20.893], [7.321, 2.995, 16.82], [10.065, 2.26, 24.514], [8.508, 5.697, 18.854], [4.817, 8.658, 24.091], [8.315, 1.935, 22.7], [6.454, 1.784, 18.288], [6.566, 6.071, 22.992], [6.561, 5.473, 20.717], [6.47, 5.643, 17.142], [4.626, 5.702, 18.864], [6.265, 0.397, 16.246], [3.066, 7.511, 24.516], [5.023, 8.262, 14.816], [6.565, 0.822, 22.989], [10.066, 7.511, 24.515], [2.94, 0.47, 16.688], [5.163, 8.024, 19.729], [4.814, 4.657, 22.509], [1.285, 10.044, 20.318], [8.316, 9.908, 22.504], [3.166, 7.212, 19.16], [4.814, 9.908, 22.507], [1.392, 8.615, 18.367], [3.064, 9.953, 24.464], [3.065, 0.822, 22.99], [1.316, 7.186, 22.701], [10.066, 0.823, 22.989], [6.566, 2.262, 24.515], [6.565, 4.703, 24.466], [2.805, 3.424, 20.124], [10.06, 5.904, 20.915], [8.316, 3.407, 24.09], [4.816, 1.935, 22.701], [1.798, 4.042, 14.94], [4.816, 7.184, 22.704], [8.314, 4.658, 22.507], [3.063, 4.702, 24.467], [9.965, 7.211, 19.088], [10.066, 6.072, 22.991], [8.423, 9.979, 20.349], [6.77, 6.427, 14.754], [7.945, 0.206, 18.419], [3.28, 1.894, 18.787], [4.635, 4.475, 20.399], [10.066, 4.701, 24.463], [3.092, 0.725, 20.79], [8.515, 4.366, 20.347], [6.566, 9.953, 24.463], [1.278, 4.713, 20.395], [8.071, 9.362, 16.793], [4.816, 3.407, 24.091], [1.348, 9.839, 16.963], [9.108, 4.717, 15.663], [1.91, 8.847, 15.392], [6.588, 8.177, 13.809], [10.313, 3.555, 19.816], [4.557, 0.903, 15.699], [10.17, 10.475, 16.593], [4.8, 0.382, 18.724], [1.464, 0.723, 18.654], [1.312, 6.134, 18.94], [1.185, 0.152, 13.843], [3.241, 3.721, 15.906], [10.226, 8.737, 20.341], [6.507, 8.104, 17.265], [10.053, 2.621, 17.406], [7.657, 10.434, 10.696], [5.168, 6.966, 16.237], [7.34, 4.558, 15.763], [2.885, 8.731, 20.441], [10.431, 4.693, 13.34], [9.344, 8.025, 17.394], [4.232, 5.338, 15.763], [3.792, 10.388, 14.266], [4.164, 2.486, 14.714], [3.785, 7.641, 17.254]]}, "run_times": ["melt and quench of 2 cells with the learned potential PET-MAD, 64 runs (169 atoms): 2,236 to 5,344 s each on 4 vCPUs (AMD EPYC, Intel Xeon).", "r²SCAN relaxation, 127 runs (169 atoms): 127 to 1,087 s each on 16 vCPUs (AMD EPYC, Intel Xeon).", "HSE06 single point, 4 runs (169 atoms): 777 to 958 s each on 16 vCPUs (Intel Xeon)."]}